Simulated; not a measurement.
{"formula": "HfMo2O8", "space_group": "P-31c", "property": "point defect", "of": {"defect": "C on O's site", "site": ["O", "12i", 0.0514, 0.3643, 0.8001]}, "method": {"name": "HSE06 supercell at one k-point, with the atoms held where r²SCAN+rVV10 left them after a search in PBEsol, and corrected for its size", "program": "VASP 6.6.1, with our DFT code for the band gap and the permittivities, and pydefect 0.10.1 for the correction", "known_error": "Only two deep acceptors' levels were checked, which were 0.06 and 0.13 eV deeper than measured."}, "notes": ["Charges from +4 to −2 were calculated, in a supercell of 66 atoms whose images lie 10.1 Å apart. There, at one mean-value k-point, away from Γ, VASP relaxed 26 defect structures with PBEsol, and then, with r²SCAN+rVV10, the best at each charge that the defect held. A relaxation stops, often at its first step in the second functional, once it is predicted to gain under 4 meV more in the first or 8 meV in the second, and that gain is counted. One that runs out of steps may have up to 50 meV left. The size correction (after Kumagai and Oba) uses a static permittivity of 7.2 to 13.3 by axis. Of three sites it is on the one that is lowest at a charge of −2, by 0.43 and 0.46 eV in PBEsol. Its other charges were started only there, and on another site its levels may differ. Of the four sites that O has, only three were calculated.", "In such a compound of Mo, HSE06's gap may be too wide as well as too narrow, and the levels' depths err with it.", "The remaining notes are on the crystal's structure and ground state.", "A real form can lie above another if it is made at high pressure or temperature. DFT can also misrank two forms, as r²SCAN puts rutile above anatase, and hcp Co above bcc.", "In a wide-gap oxide of Ti, V, Nb, Ta, Mo or W, the gap in r²SCAN+rVV10 is typically 0 to 15% below the measured edge of absorption, by our tests."], "caution": "Some of these results are doubtful; see the notes after them.", "structure": {"cell": {"a": 10.069, "c": 11.401}, "sites": [["Hf", "2b", 0, 0, 0], ["Hf", "4f", "1/3", "2/3", 0.0296], ["Mo", "12i", 0.0166, 0.3429, 0.6529], ["O", "12i", 0.0052, 0.1693, 0.1047], ["O", "12i", 0.0514, 0.3643, 0.8001], ["O", "12i", 0.1634, 0.4966, 0.1307], ["O", "12i", 0.1618, 0.5008, 0.5721]], "relaxed_in": "r²SCAN+rVV10", "starting_structure": "a calculated one from the Materials Project"}, "values": {"host_band_gap_eV": 4.67, "stable_charges": null, "transition_levels": [{"charges": "+4/+3", "above_valence_band_eV": 2.22, "below_conduction_band_eV": 2.44}, {"charges": "+3/0", "above_valence_band_eV": null, "below_conduction_band_eV": null}, {"charges": "0/-2", "above_valence_band_eV": 3.85, "below_conduction_band_eV": 0.82}]}, "ground_state": {"method": "r²SCAN+rVV10", "program": "our DFT code", "energy_above_hull_meV_per_atom": 22, "magnetic_order": "none"}, "notes_on_the_results": {"notes": ["VASP then ran HSE06 on seven of the defect's structures and on the perfect cell, with the atoms held. Those are the states that were stable in r²SCAN or might become so, and the hybrid hasn't tested any other charge. The valence-band top is the perfect cell's highest level, moved by r²SCAN's step from its k-point to the true top, and the gap of 4.7 eV is HSE06's by our DFT code. These values leave out spin–orbit coupling, which narrows the ground state's gap by 0.07 eV.", "The study in r²SCAN has these doubts. The closed shell at a charge of +2 came out unstable beside a stable open one, from whose structure it wasn't started. So a lower form or spin of it may have been missed, and its energy and levels aren't settled. The hybrid ran only on its structures, so a level beside a charge of +2 isn't settled here either.", "As the Fermi level rises through the gap, the defect's charge seems to go from +4 to +3, then 0, then −2. (+4/+3) lies 2.22 eV above the valence-band top and 2.44 eV below the conduction-band bottom. (+3/0) isn't settled, and came out 3.67 eV above the valence-band top and 0.99 eV below the conduction-band bottom. It takes more than one electron at once (negative U), and there the charge +2 lies 0.84 eV higher and +1 lies 0.20 eV higher. (0/−2) lies 3.85 eV above the valence-band top and 0.82 eV below the conduction-band bottom. It takes more than one electron at once (negative U), and there the charge −1 lies 0.18 eV higher.", "Counting from the valence-band top, the study from r²SCAN+rVV10's energies, in the same gap, has (+4/+3) at 2.33 eV; (+3/0) at 3.44 eV; (0/−2) at 3.68 eV. Not all of that study's levels are settled.", "At a charge of −2, it has 2 Mo at 1.80 to 2.01 Å, where O had 1 Mo at 1.71 Å, and lies 0.4 Å off the site. At a charge of 0, it has 1 O at 1.38 Å, where O had 1 Mo at 1.71 Å (of which 1 Mo is now 1.93 Å away), and lies 1.4 Å off the site. At a charge of +3, with one unpaired electron and 90% of the atoms' spin on one Mo, it has 2 O at 1.22 to 1.30 Å, where O had 1 Mo at 1.71 Å (of which 1 Mo is now 2.14 Å away), and lies 1.8 Å off the site, and one O atom has moved 1.1 Å towards the defect's site. At a charge of +4, it has 2 O at 1.21 to 1.29 Å, where O had 1 Mo at 1.71 Å (of which 1 Mo is now 2.16 Å away), and lies 1.8 Å off the site, and 2 O atoms have moved 1.0 to 1.1 Å towards the defect's site.", "At a charge of −1, HSE06 leaves a force of 1.4 eV/Å, net of any in the perfect cell, on an atom of a localised state that misses being stable by 0.18 eV, so that state might gain up to some tenths of an eV by relaxing.", "At a charge of +4 and 0 at least one starting structure didn't settle, or rearranged the whole cell, and is left out.", "No charge more positive than +4 was calculated, though it may reach one, so a level may be missing. Only the nearest neighbours are listed, so longer bonds may be left out.", "The remaining notes are on the crystal's structure and ground state.", "The crystal lies 22 meV per atom above another structure of this formula, one from the Materials Project in space group C2/c."]}, "run_times": {"this_property": ["Our DFT code, r²SCAN single point (66 atoms, 12 k-points): 25 s on 4 vCPUs (AMD EPYC).", "Our DFT code, r²SCAN single point (66 atoms, 4×4×4 k-mesh): 26 s on 16 vCPUs (AMD EPYC).", "Our DFT code, r²SCAN single point with band energies, 3 runs (66 atoms): from 20 s (12 k-points, bands at 10 k-points) to 33 s (12 k-points, bands at 13 k-points) on 16 vCPUs (AMD EPYC), summing to 75 s.", "Our DFT code, HSE06 single point with band energies (66 atoms, 2×2×2 k-mesh, bands at 1 k-point): 5.0 min on 32 vCPUs (AMD EPYC).", "Our DFT code, r²SCAN DFPT Γ-point phonons, permittivity and Born charges with their ground state (66 atoms, 12 k-points, further k-points of its own for the field's response): 7.9 min on 16 vCPUs (AMD EPYC).", "pydefect, finite-size charge corrections, 35 runs: 2 to 3 s each on 4 vCPUs (AMD EPYC), summing to 97 s.", "Its runs, timed or not, include those on the perfect crystal, and the semilocal search for the defect's structures."]}}